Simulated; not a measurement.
{"formula": "BaMnSnF6", "space_group": "P3", "property": "band gap and magnetic moments under pressure", "method": {"name": "r²SCAN+U (U = 1.7 eV on Mn), from cells of slightly less and more volume with the shape and atoms relaxed, at 0 K", "program": "dft", "known_error": "In our tests of r²SCAN on nine mostly stiff crystals without moments, the gap's dE/d ln V was on average 1.0 eV from the measured one and its dE/dP 7 meV per GPa, though a soft crystal's error per GPa can be many times that, and those tests say nothing of a magnet's slopes."}, "notes": ["The slopes leave out spin–orbit coupling, which can change them.", "The remaining notes are on the crystal's structure and ground state.", "In our tests on five chlorides and bromides, the gap in r²SCAN with a U was up to 1.5 eV too narrow. We have tested no fluoride, whose gap may be several eV too narrow.", "r²SCAN+U can choose the wrong magnetic order, or give one to a crystal that really has none."], "caution": "The crystal's structure or ground state is in some doubt; see the notes after the results.", "values": {"gap_slope_with_pressure_meV_per_GPa": -30.5, "gap_slope_with_log_volume_eV": 1.49, "least_direct_gap_slope_with_log_volume_eV": 1.51, "log_moment_slope_with_log_volume": 0.0, "hydrostatic_bulk_modulus_GPa": 49.1}, "structure": {"cell": {"a": 6.056, "c": 4.402}, "sites": [["Ba", "1a", 0, 0, 0], ["Mn", "1b", "1/3", "2/3", 0.3502], ["Sn", "1c", "2/3", "1/3", 0.4294], ["F", "3d", 0.0827, 0.7726, 0.5275], ["F", "3d", 0.4547, 0.0252, 0.0979]], "relaxed_in": "r²SCAN+U (U = 1.7 eV on Mn)", "starting_structure": "a calculated one from the Alexandria database"}, "ground_state": {"method": "r²SCAN+U", "program": "dft", "energy_above_hull_meV_per_atom": 53, "band_gap_eV": 4.42, "band_gap_with_spin_orbit_eV": 4.39, "magnetic_order": "antiferromagnetic", "kind_of_order_is_decided_in_this_method": false}, "notes_on_the_results": {"notes": ["With 2% less and more volume (steps of 0.02 in ln V), and the shape and atoms relaxed, in the same magnetic order, the pressure changes by +1.04 and −0.92 GPa, which is a bulk modulus of 49.1 GPa. Each 1% of volume changes a by 0.23% and c by 0.54%.", "The r²SCAN+U gap changes by −32 meV when squeezed and by +28 meV when stretched, so dE/d ln V is 1.49 eV and dE/dP is −30.5 meV per GPa.", "The gap stays direct, so the least direct gap has nearly the same slope.", "The integral of the spin density's size, which is 0.56 μB per atom, changes by −0.01% when squeezed and by +0.01% when stretched, so d ln m/d ln V is 0.00.", "The remaining notes are on the crystal's structure and ground state.", "The magnetic order is undecided, since the lowest states are too close to rank with confidence.", "The gap depends on the order: in r²SCAN+U and on the same k-points, another state, with a net moment of 5.0 μB per formula unit, has a gap that is 0.05 eV narrower."]}, "run_times": {"this_property": ["r²SCAN+U relaxation in a fixed cell, 9 runs (18 atoms, 150 k-points, spin-polarised): from 40 s (1 step) to 95 s (7 steps) on 16 vCPUs (AMD EPYC), summing to 10 min.", "r²SCAN+U single point with band energies, 3 runs (18 atoms, 150 k-points, bands at 70 k-points, spin-polarised): 44 to 63 s each on 16 vCPUs (AMD EPYC), summing to 2.7 min.", "Together these used 3.5 vCPU-hours."]}}